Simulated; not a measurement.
{"what": "The passage of one HCl molecule from the gas through monolayer h-BN with a 13-atom hole (the three rings about one B) whose 9 rim atoms each carry one H.", "series": ["Gases through monolayer h-BN with a 13-atom hole (the three rings about one B) whose 9 rim atoms each carry one H (the gas changes)", "HCl through openings in monolayer h-BN (the opening changes)"], "method": "Plane-wave PAW DFT in VASP 6.6.1, with Gaussian smearing of 0.01 eV, and a correction of the energy for the cell's dipole. Structures, and every value that names no other method, are from r²SCAN+rVV10 on Γ alone, at its own lattice constant. Structures, paths and vibrations are on quicker settings (450 eV, coarser grids and softer datasets), and the values under energies are single points at 500 eV. At each minimum and top the next lower total moment was tried too. So was the next higher, if the free guest and the empty sheet have that much, if moments were opposed, or if the gap for turning a spin was under 1.2 eV. Where a low-lying state had two or more unpaired electrons on separate atoms, one start with those opposed was tried as well. The values of HSE06+D3(BJ), rev-vdW-DF2, RPBE+D3(0) are single points at those structures, from r²SCAN+rVV10's lowest spin state and any of another total within 0.4 eV, and not their own minima or saddles. D3 is added by the library dftd3, with no three-body term. The periodic cell is neutral, with one guest, and the sheet free-standing, with no substrate or field. Spin is collinear, with no spin–orbit coupling. Energies are static, with no zero-point or thermal terms, except where they say so.", "search": "The learned potential PET-MAD-S 1.6 proposed the structures. It relaxed the gas from 36 random places and turns within the sheet, each at a fixed height and within 4.0 Å of the defect's middle, and from ten above it. From 2 of the lowest of those in which the gas and the sheet stayed whole, it pulled the gas out to both sides, which gave 2 whole ways through. r²SCAN+rVV10 followed the lowest 2 unlike ones from end to end, by our own optimiser: each image was relaxed across the path, with a spring to its proposed place, and the saddles of any highest humps were then converged with no spring. A saddle's order was tested only in the gas's own vibrations. Minima were relaxed in r²SCAN+rVV10 with every atom free and the cell fixed. No way was tried on which the gas comes out in pieces or changes atoms with the sheet, and reactions weren't searched for, so a lower route or minimum may exist.", "lab_check": "This kind missed four of its five marks against measurements, in r²SCAN+rVV10, one of them only for want of two rates. The barriers out of bilayer silica's cage for Ar, Kr and Xe are 1% under, 11% over and 22% over those that we infer from release temperatures on Ru (Zhong et al., Adv. Funct. Mater. 29, 1806583), so their rise from Ar to Xe is 57% too steep. Ten wells on graphene are 19% deeper in all than values scaled from graphite's, and neon's twice as deep. Three wells' heights are within 4%. Of twelve measured limits on rates through perfect sheets, ten are met, and for two we have no rate. We found no measured barrier for a known vacancy, boundary or hole, so those are unchecked.", "known_errors": "The search can miss a lower path or minimum. Eight random cases were searched again, harder and from another seed: seven gave the same within 2 meV, and one a top 16% higher. In cells 1.8 times as large, three cases on graphene and h-BN had tops and wells within 7%. The other functionals are at the main one's lattice constant, so part of their spread is strain. In graphene and h-BN, RPBE gains about 0.8 eV for each Å by which the sheet's bonds lengthen in all, which can be most of a low barrier, and rev-vdW-DF2 a third of that. On the chalcogenides that turns the relaxations' noise into up to 0.01 eV, or all of helium's well. ", "definitions": "Energies count from the free, relaxed gas and the empty sheet, unless they say otherwise. The path runs from above the sheet to below it. A height is that of the gas's centre of mass over the sheet's middle plane, as that lies about the opening. A well is a minimum in which the gas is whole, and none of its atoms lies within 1.2 times their covalent radii's sum of one of the sheet's. A minimum that fails that test counts as bonded, but for a noble gas's. The energy that is simply called the well's is that of the lowest before the path's first hump, or where the faces are alike, of any deeper one after its last, whose mirror image would come first. One within the opening is any between the first and last humps, and can lie outside the sheet. The contacts are the shortest, and the tightest for the atoms' covalent radii, and needn't be whole shells. An element's widening is the mean move, away from the gas and within the sheet's plane, of its atom that is nearest to the gas and any up to 0.3 Å further. A tilt is the angle of the line from its Cl to its H from the upward normal.", "empty_sheet": {"cell": "B41N42H9", "lattice_constant_A": 2.498, "faces_are_alike": true, "widest_straight_channel_radius_to_the_nuclei_A": 2.93, "buckling_A": 0.76, "cell_moment_muB": 0, "gap_between_the_cells_levels_at_Γ_eV": {"r²SCAN+rVV10": 5.05, "HSE06+D3(BJ)": 5.57}, "about": "This is the lowest form that was found from starts near the plain cut. One whose atoms have hopped to other sites could be lower.", "largest_move_as_the_opening_relaxed_A": 0.74}, "free_gas": {"bonds_A": ["Cl–H 1.276"], "moment_muB": 0}, "outcome": "In r²SCAN+rVV10 the top lies under the free gas, so it's a barrier only to a molecule that has settled in a well.", "energies": {"top_over_the_free_gas_eV": {"r²SCAN+rVV10": -0.188, "HSE06+D3(BJ)": -0.156, "rev-vdW-DF2": -0.173, "RPBE+D3(0)": -0.24}, "well_over_the_free_gas_eV": {"r²SCAN+rVV10": -0.295, "HSE06+D3(BJ)": -0.288, "rev-vdW-DF2": -0.252, "RPBE+D3(0)": -0.274}, "top_over_the_well_eV": {"r²SCAN+rVV10": 0.108, "HSE06+D3(BJ)": 0.132, "rev-vdW-DF2": 0.078, "RPBE+D3(0)": 0.034}}, "agreement": {"top_over_the_free_gas": "The 4 functionals span 0.084 eV (45% of r²SCAN+rVV10's value), and agree on the sign.", "well_over_the_free_gas": "The 4 functionals span 0.043 eV (15% of r²SCAN+rVV10's value), and agree on the sign.", "note": "At the top the sheet's bonds are 0.09 Å longer in all than when it is empty. By a fit across our cases, that alone lowers RPBE+D3(0)'s value by about 0.1 eV, as the sheet isn't at its own lattice constant, so the spread here isn't that of the fully relaxed methods."}, "the_gas's_vibrations_per_cm": {"about": "Harmonic, with the sheet held still, and negative where imaginary. Those under about 100 are within the noise.", "free": [2961], "at_the_top": [33, 42, 99, 394, 2796], "along_the_path": -131}, "what_zero_point_energy_would_add_to_the_top_eV": 0.027, "well_before_the_top": {"height_A": 0.25, "from_the_axis_A": 0.07, "tilt_degrees": 24, "own_bonds_A": ["Cl–H 1.280"], "closest_contacts_A": ["Cl to H 2.93", "Cl to H 2.93", "Cl to H 2.97", "Cl to H 2.97", "Cl to H 2.97", "Cl to H 2.98"], "bader_charge_e": 0.02, "largest_move_of_a_sheet_atom_A": 0.25, "cell_moment_muB": 0, "gap_between_the_cells_levels_at_Γ_eV": {"r²SCAN+rVV10": 4.63, "HSE06+D3(BJ)": 5.19}}, "top_of_the_path": {"height_A": 0.49, "from_the_axis_A": 0.1, "tilt_degrees": 104, "own_bonds_A": ["Cl–H 1.287"], "closest_contacts_A": ["H to H 1.84", "H to H 2.11", "H to H 2.13", "Cl to H 2.92", "Cl to H 2.95"], "bader_charge_e": -0.01, "widening_A": {"H": 0.01}, "largest_move_of_a_sheet_atom_A": 0.34, "cell_moment_muB": 0, "gap_between_the_cells_levels_at_Γ_eV": {"r²SCAN+rVV10": 4.7, "HSE06+D3(BJ)": 5.46}, "energy_of_deforming_the_sheet_alone_eV": 0.03}, "path": {"about": "In r²SCAN+rVV10 on the quicker settings, with the smearing's entropy. Here energies count from the first image, in which the gas is already near the sheet, at about -0.10 eV from the free gas. The images include the saddles that were climbed. The others are only roughly relaxed, on springs, and can lie a few per cent over those. Of two humps that mirror each other only one was climbed.", "images_height_A": [4.18, 3.4, 2.73, 2.15, 1.63, 1.06, 0.38, -0.4, -0.26, -0.44, -0.4, -0.32, 0.41, 1.11, 0.84, 0.49, 0.07, -0.55, -1.19, -1.95, -2.65, -3.42, -4.18], "images_eV": [0.0, -0.11, -0.15, -0.17, -0.18, -0.16, -0.18, -0.09, -0.15, -0.19, -0.09, -0.15, -0.17, -0.17, -0.16, -0.09, -0.17, -0.18, -0.14, -0.08, -0.02, 0.02, 0.06], "images_tilt_degrees": [149, 152, 144, 131, 111, 91, 56, 76, 115, 151, 85, 49, 67, 91, 88, 104, 135, 145, 150, 140, 142, 136, 141], "saddles": [{"height_A": -0.4, "eV": -0.09}, {"height_A": -0.4, "eV": -0.09}, {"height_A": 0.49, "eV": -0.09}], "other_paths_tops_eV": [-0.09]}, "structures": {"about": "Cartesian positions in Å, from r²SCAN+rVV10, of the guest and then of 30 of the sheet's atoms about its way.", "cell": [[14.99, 8.654, 0.0], [-14.99, 8.654, 0.0], [0.0, 0.0, 14.0]], "empty": ["B 3.76 -2.17 0.02", "N 3.79 -0.75 -0.03", "B 5.00 0.00 -0.08", "B -3.77 2.18 -0.01", "N -3.75 3.60 -0.10", "B -2.50 4.33 -0.18", "N -1.25 3.66 -0.31", "B 0.00 4.35 -0.30", "N 1.25 3.67 -0.37", "B 3.78 2.18 -0.23", "B 2.50 4.34 -0.27", "B -2.51 -4.33 0.29", "N -1.25 -5.06 0.25", "B 0.00 -4.37 0.26", "B 2.50 -4.33 0.11", "N 2.54 -2.91 0.09", "B -3.77 -2.17 0.31", "N -2.55 -2.91 0.39", "B -5.00 0.00 0.18", "N -3.80 -0.75 0.32", "N -4.99 1.45 0.08", "H -1.68 -2.41 0.45", "H -2.93 -0.25 0.37", "H -2.74 1.58 -0.01", "H -1.25 2.66 -0.36", "H 1.25 2.66 -0.43", "H 2.75 1.58 -0.31", "H 2.92 -0.24 -0.04", "H 1.67 -2.40 0.10", "H 0.00 -3.17 0.36"], "well_before_the_top": ["Cl 0.00 0.06 0.21", "H -0.02 0.58 1.38", "B 3.76 -2.17 0.18", "N 3.79 -0.75 0.14", "B 4.99 0.00 0.05", "B -3.78 2.18 -0.15", "N -3.75 3.61 -0.19", "B -2.50 4.33 -0.26", "N -1.25 3.67 -0.40", "B 0.00 4.35 -0.34", "N 1.25 3.67 -0.39", "B 3.78 2.18 -0.13", "B 2.50 4.33 -0.25", "B -2.50 -4.33 0.21", "N -1.25 -5.06 0.23", "B 0.00 -4.37 0.29", "B 2.50 -4.33 0.22", "N 2.55 -2.91 0.25", "B -3.76 -2.17 0.16", "N -2.55 -2.91 0.24", "B -4.99 0.00 0.03", "N -3.79 -0.75 0.12", "N -5.00 1.45 -0.05", "H -1.67 -2.40 0.28", "H -2.91 -0.25 0.12", "H -2.74 1.58 -0.20", "H -1.25 2.66 -0.48", "H 1.25 2.66 -0.47", "H 2.74 1.58 -0.17", "H 2.91 -0.25 0.15", "H 1.68 -2.40 0.29", "H 0.00 -3.18 0.39"], "top_of_the_path": ["Cl -0.06 0.03 0.49", "H -1.12 0.69 0.17", "B 3.76 -2.17 -0.14", "N 3.79 -0.75 -0.24", "B 5.00 0.00 -0.22", "B -3.78 2.18 0.07", "N -3.75 3.60 -0.07", "B -2.49 4.33 -0.19", "N -1.25 3.67 -0.39", "B 0.00 4.36 -0.36", "N 1.25 3.67 -0.44", "B 3.79 2.19 -0.36", "B 2.50 4.34 -0.33", "B -2.51 -4.33 0.39", "N -1.25 -5.06 0.30", "B 0.00 -4.36 0.26", "B 2.50 -4.32 0.02", "N 2.54 -2.91 -0.09", "B -3.78 -2.19 0.49", "N -2.56 -2.92 0.56", "B -5.00 -0.01 0.33", "N -3.82 -0.76 0.55", "N -4.99 1.45 0.20", "H -1.69 -2.42 0.65", "H -2.95 -0.27 0.71", "H -2.73 1.57 0.07", "H -1.25 2.68 -0.52", "H 1.25 2.67 -0.50", "H 2.76 1.59 -0.49", "H 2.92 -0.25 -0.29", "H 1.67 -2.41 -0.12", "H 0.00 -3.17 0.34"]}, "run_times": ["r²SCAN+rVV10 relaxations of the perfect sheet's unit in VASP, at eight lattice constants (2 atoms): 412 s on 8 vCPUs (AMD EPYC).", "starting structures, relaxed by the learned potential PET-MAD-S 1.6, 2 runs (92 atoms): 110 to 411 s each on 4 vCPUs (AMD EPYC).", "r²SCAN+rVV10 relaxation in VASP, with any trials of other spin states, 10 runs (92 to 94 atoms): 461 to 10,265 s each on 16 vCPUs (AMD EPYC, Intel Xeon).", "r²SCAN+rVV10 relaxation in VASP, with any trials of other spin states (2 atoms): 515 s on 8 vCPUs (AMD EPYC).", "a search for resting places and paths, by the learned potential PET-MAD-S 1.6 (94 atoms): 1,164 s on 8 vCPUs (Intel Xeon).", "r²SCAN+rVV10 relaxation of one image across its path, in VASP, 46 runs (94 atoms): 211 to 1,243 s each on 16 vCPUs (AMD EPYC, Intel Xeon).", "r²SCAN+rVV10 search for a saddle in VASP, with the guest's vibrations and any trials of other spin states there, 5 runs (94 atoms): 1,790 to 7,964 s each on 16 vCPUs (AMD EPYC).", "single points in VASP, with any trials of other spin states, by r²SCAN+rVV10, rev-vdW-DF2, RPBE+D3(0), 3 runs (92 to 94 atoms): 786 to 989 s each on 16 vCPUs (AMD EPYC, Intel Xeon).", "single points in VASP, with any trials of other spin states, by r²SCAN+rVV10, HSE06+D3(BJ), 3 runs (92 to 94 atoms): 464 to 539 s each on 32 vCPUs (AMD EPYC, Intel Xeon).", "single points in VASP, with any trials of other spin states, by r²SCAN+rVV10 (92 atoms): 412 s on 16 vCPUs (AMD EPYC).", "the guest's vibrations by finite differences, in r²SCAN+rVV10, in VASP (2 atoms): 434 s on 8 vCPUs (AMD EPYC).", "single points in VASP, with any trials of other spin states, by r²SCAN+rVV10, rev-vdW-DF2, RPBE+D3(0) (2 atoms): 226 s on 8 vCPUs (AMD EPYC).", "single points in VASP, with any trials of other spin states, by r²SCAN+rVV10, HSE06+D3(BJ) (2 atoms): 171 s on 8 vCPUs (AMD EPYC).", "single points in VASP, with any trials of other spin states, by r²SCAN+rVV10 (2 atoms): 54 s on 8 vCPUs (AMD EPYC)."]}